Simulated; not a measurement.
{"property": "binding energies and charge levels of a defect pair", "host": "β-Si₃N₄", "formula": "Si3N4", "space_group": "P6_3/m", "defect": "C on a site of N next to Si on a site of N", "symbol": "C_N–Si_N", "method": "The defects' values and the gaps are calculated by DFT, and not measured. The main ones are the hybrid HSE06's, with PBE0's and r²SCAN's beside them where those were obtained. The program is the DFT code, a plane-wave PAW code, at 420 eV, with one mean-value k-point in each supercell. In every functional the cell is held at r²SCAN's lattice, and the host's sites and the distances between them are r²SCAN's. At each charge r²SCAN relaxed many starts in the small cell (sites, bonds made or broken, spins and random moves), and the best of those in the main cell. HSE06 then relaxed the best few at the charges that might be stable, with further starts where a carrier might settle on one atom. PBE0, whose gap is wider, relaxed HSE06's lowest states again. Charged cells have Kumagai and Oba's correction (Phys. Rev. B 89, 195205), by our own code, with the static permittivity. Band edges are the perfect crystal's in the same functional, a hybrid's from a coarse mesh plus r²SCAN's change to a fine one, and they aren't shifted to the measured gap. As a check of the size, r²SCAN's lowest structures were relaxed again in the large cell. There is no spin–orbit coupling, dispersion term or vibrational energy. Each run's spin is collinear and fixed. Open shells with no net spin were tried only on dangling bonds in a covalent crystal, or where some moments had turned over by themselves. Holes on separate anions were mostly tried only with parallel spins, so their net spin is undecided.", "known_error": "Against 60 measured levels of pairs, most of them in Si and none a deep one in an oxide, this method's HSE06 missed by 0.09 eV on average and by at most 0.42, so close levels or spins may be in the wrong order, and 14 of the 60 came out metastable or at or beyond a band's edge. Against 18 measured binding energies HSE06 missed by 0.21 eV on average and by at most 0.74, nearly always binding too strongly. Other functionals' values weren't checked against measurements. Levels in wide-gap oxides and nitrides are probably less sure, since they move with the share of exact exchange. The large cell moved about 95% of r²SCAN's levels and bindings by 0.09 eV or less, though it tends to move a layered host's further. Searching 61 defects again, with three times the random moves, found a lower state in HSE06 for 5 of them, by 0.2 to 0.5 eV, and at 7 of 183 stable charges.", "definitions": "The two parts are nearest neighbours of their kinds of site, and an interstitial lies beside its partner or on an atom beside it. A binding energy is the separate parts' energy less the pair's, so it's positive where they attract. At a fixed charge the parts share it in the cheapest way that their counted states allow, which may leave a hole (h⁺) or an electron (e⁻) to the crystal. At a given Fermi level each has its own stable charge, and electrons come and go at that level. A neutral defect is the lowest of its neutral state and its charged ones with their carriers given to the crystal, at the band's edge or self-trapped. Each charge has the lowest sites, shape and spin that were found for it, so a level may join states on unlike sites. Levels are thermodynamic. Stable charges, structures and unlabelled values are HSE06's. A level at or just beyond an edge is of a localised state, and may lie inside the real gap, above all where HSE06's is too narrow. Another functional's values are for the same charges, from its own valence band, and may lie outside its own gap. They're left out where no such state was obtained in it, or its lowest isn't counted. A state isn't counted if a carrier has over 30% of its weight spread on the far half of the atoms, so shallow, hydrogen-like levels are missing, and such a donor or acceptor shows as charged across the gap. Nor is one in which the host breaks down at an extreme charge, by joining its anions with more holes than the parts bring or by further atoms leaving their sites, though most that have a milder charge's shape do count, as do most pairs with v_O at +2. Such states weren't searched in full. A state's energy is its cell's less the perfect cell's, with its electrons exchanged at the valence band's top and no reservoir for its atoms. Its nearest atoms are in Å from its middle. An atom's moment is the spin in its share of the cell, which can be a neighbour's dangling bond's. A small v is a vacancy.", "notes_with_values_in_HSE06_unless_they_name_another_method": ["Some of these results are doubtful; see the notes after them."], "band_gap_eV": {"HSE06": 5.78, "PBE0": 6.54, "r2SCAN": 4.99}, "binding_energies": {"at_fixed_charge": [{"reaction": "C_N(+1) + Si_N(+2) + h⁺ → C_N–Si_N(+4)", "binding_eV": {"HSE06": 0.85}}, {"reaction": "C_N(+1) + Si_N(+1) → C_N–Si_N(+2)", "binding_eV": {"HSE06": 0.95, "PBE0": 0.96, "r2SCAN": 1.08, "r2SCAN_in_the_large_cell": 1.08}}, {"reaction": "C_N(-1) + Si_N(+1) → C_N–Si_N(0)", "binding_eV": {"HSE06": 2.42, "PBE0": 2.42, "r2SCAN": 2.39, "r2SCAN_in_the_large_cell": 2.37}}, {"reaction": "C_N(-1) + Si_N(-1) → C_N–Si_N(-2)", "binding_eV": {"HSE06": -0.23, "PBE0": -0.24, "r2SCAN": -0.24, "r2SCAN_in_the_large_cell": -0.32}}], "by_fermi_level_in_HSE06": [{"fermi_level": "the valence band's top", "reaction": "C_N(+1) + Si_N(+2) → C_N–Si_N(+4) + e⁻", "binding_eV": {"HSE06": 0.85}}, {"fermi_level": "mid-gap", "reaction": "C_N(-1) + Si_N(+1) → C_N–Si_N(0)", "binding_eV": {"HSE06": 2.42}}, {"fermi_level": "the conduction band's bottom", "reaction": "C_N(-1) + Si_N(-1) → C_N–Si_N(-2)", "binding_eV": {"HSE06": -0.23}}], "between_neutral_defects_in_HSE06": {"binding_eV": {"HSE06": 4.04}, "with_their_carriers_in_the_crystal": []}}, "stable_charges_in_HSE06": [4, 2, 0, -2], "charge_transition_levels": [{"transition": "(+4/+2)", "above_valence_band_eV": {"HSE06": 0.06, "PBE0": 0.43, "r2SCAN": -0.56, "r2SCAN_in_the_large_cell": -0.49}, "below_conduction_band_in_HSE06_eV": 5.72}, {"transition": "(+2/0)", "above_valence_band_eV": {"HSE06": 0.86, "PBE0": 1.24, "r2SCAN": 0.25, "r2SCAN_in_the_large_cell": 0.27}, "below_conduction_band_in_HSE06_eV": 4.92}, {"transition": "(0/-2)", "above_valence_band_eV": {"HSE06": 4.56, "PBE0": 4.95, "r2SCAN": 3.88, "r2SCAN_in_the_large_cell": 3.92}, "below_conduction_band_in_HSE06_eV": 1.22}], "levels_of_metastable_charges_between": [{"transition": "(+4/+3)", "above_valence_band_eV": {"HSE06": 0.08, "PBE0": 0.46, "r2SCAN": -0.66, "r2SCAN_in_the_large_cell": -0.56}, "below_conduction_band_in_HSE06_eV": 5.69}, {"transition": "(+3/+2)", "above_valence_band_eV": {"HSE06": 0.03, "PBE0": 0.41, "r2SCAN": -0.46, "r2SCAN_in_the_large_cell": -0.43}, "below_conduction_band_in_HSE06_eV": 5.74}, {"transition": "(+2/+1)", "above_valence_band_eV": {"HSE06": 0.89, "PBE0": 1.28, "r2SCAN": 0.16, "r2SCAN_in_the_large_cell": 0.18}, "below_conduction_band_in_HSE06_eV": 4.88}, {"transition": "(+1/0)", "above_valence_band_eV": {"HSE06": 0.83, "PBE0": 1.2, "r2SCAN": 0.35, "r2SCAN_in_the_large_cell": 0.36}, "below_conduction_band_in_HSE06_eV": 4.95}, {"transition": "(0/-1)", "above_valence_band_eV": {"HSE06": 5.49, "r2SCAN": 4.82}, "below_conduction_band_in_HSE06_eV": 0.28}, {"transition": "(-1/-2)", "above_valence_band_eV": {"HSE06": 3.62, "r2SCAN": 2.94}, "below_conduction_band_in_HSE06_eV": 2.15}], "parts_alone": {"C_N": {"stable_charges_in_HSE06": [1, 0, -1], "charge_transition_levels": [{"transition": "(+1/0)", "above_valence_band_eV": {"HSE06": 1.13, "PBE0": 1.5, "r2SCAN": 0.3, "r2SCAN_in_the_large_cell": 0.31}, "below_conduction_band_in_HSE06_eV": 4.65}, {"transition": "(0/-1)", "above_valence_band_eV": {"HSE06": 2.06, "PBE0": 2.44, "r2SCAN": 1.51, "r2SCAN_in_the_large_cell": 1.52}, "below_conduction_band_in_HSE06_eV": 3.72}]}, "Si_N": {"stable_charges_in_HSE06": [2, 1, -1], "charge_transition_levels": [{"transition": "(+2/+1)", "above_valence_band_eV": {"HSE06": 0.22, "PBE0": 0.59, "r2SCAN": -0.24, "r2SCAN_in_the_large_cell": -0.23}, "below_conduction_band_in_HSE06_eV": 5.55}, {"transition": "(+1/-1)", "above_valence_band_eV": {"HSE06": 3.23, "PBE0": 3.62, "r2SCAN": 2.57, "r2SCAN_in_the_large_cell": 2.58}, "below_conduction_band_in_HSE06_eV": 2.54}], "levels_of_metastable_charges_between": [{"transition": "(+1/0)", "above_valence_band_eV": {"HSE06": 3.68, "PBE0": 4.06, "r2SCAN": 2.96, "r2SCAN_in_the_large_cell": 2.99}, "below_conduction_band_in_HSE06_eV": 2.1}, {"transition": "(0/-1)", "above_valence_band_eV": {"HSE06": 2.79, "PBE0": 3.18, "r2SCAN": 2.18, "r2SCAN_in_the_large_cell": 2.16}, "below_conduction_band_in_HSE06_eV": 2.99}]}}, "states": [{"method": "HSE06", "charge": 4, "stable_for_fermi_levels_eV": [0.0, 0.06], "net_spin_μB": 0, "structure": "One Si lies between the sites, with 4 N at 1.68 to 2.01 Å. One Si lies between the sites, with 3 N at 1.69 to 2.03 Å and 1 C at 1.83 Å. One C lies on a 3-fold site of N, with 4 Si at 1.83 to 1.99 Å. One Si lies between the sites, with 2 N at 1.95 to 1.99 Å and 1 C at 1.99 Å. A 4-fold site of Si is empty, 1.22 Å from the Si, 4.11 Å from the Si and 2.98 Å from the C. A 4-fold site of Si is empty, 4.09 Å from the Si, 1.17 Å from the Si and 1.52 Å from the C. A 3-fold site of N is empty, 2.95 Å from the Si, 2.89 Å from the Si and 2.57 Å from the C.", "energy_eV": {"HSE06": -113.967}, "of_which_Kumagai_Oba_correction_eV": 3.503, "nearest_atoms": ["Si -2.64 0.73 0.19", "Si 2.43 -0.11 0.10", "C 1.08 1.12 0.00", "Si -0.21 -0.29 -0.58", "N -1.62 0.87 -1.26", "N -1.79 0.98 1.61", "N -3.28 -0.83 0.11", "N 2.27 -0.83 1.62", "Si -0.50 -2.75 0.11", "N 2.28 -0.84 -1.44", "Si 1.13 2.31 -1.43", "Si 1.05 2.25 1.55", "N -0.23 -0.95 -2.46", "N -2.83 2.73 0.10", "N 4.32 -0.86 0.09"], "next_state_found": {"method": "HSE06", "higher_by_eV": {"HSE06": 0.16}, "net_spin_μB": 0, "structure": "One Si lies between the sites, with 4 N at 1.68 to 1.93 Å and 1 Si at 2.50 Å. One Si lies between the sites, with 3 N at 1.69 to 2.09 Å and 1 C at 1.84 Å. One C lies on a 3-fold site of N, with 4 Si at 1.84 to 1.90 Å. One Si lies between the sites, with 1 C at 1.90 Å, 2 N at 2.02 Å and 1 Si at 2.50 Å. A 4-fold site of Si is empty, 1.36 Å from the Si, 4.05 Å from the Si and 3.01 Å from the C. A 4-fold site of Si is empty, 4.24 Å from the Si, 1.10 Å from the Si and 1.58 Å from the C. A 3-fold site of N is empty, 3.09 Å from the Si, 2.82 Å from the Si and 2.63 Å from the C."}}, {"method": "HSE06", "charge": 3, "stable_for_fermi_levels_eV": null, "net_spin_μB": 1, "structure": "One Si lies between the sites, with 3 N at 1.69 to 2.09 Å and 1 C at 1.79 Å. One C lies on a 3-fold site of N, with 4 Si at 1.79 to 1.88 Å. One Si lies 0.98 Å from a 3-fold site of N, with 1 N at 1.86 Å, 1 C at 1.88 Å and 2 Si at 2.36 to 2.47 Å. A 4-fold site of Si is empty, 1.20 Å from the Si, 1.60 Å from the C and 1.58 Å from the Si. Its largest moments, in μB, are 0.32 on Si and 0.14 on Si.", "energy_eV": {"HSE06": -113.886}, "of_which_Kumagai_Oba_correction_eV": 2.053}, {"method": "HSE06", "charge": 2, "stable_for_fermi_levels_eV": [0.06, 0.86], "net_spin_μB": 0, "structure": "One Si lies between the sites, with 3 N at 1.69 to 2.15 Å and 1 C at 1.78 Å. One C lies on a 3-fold site of N, with 4 Si at 1.78 to 1.94 Å. One Si lies 0.90 Å from a 3-fold site of N, with 1 N at 1.89 Å, 1 C at 1.94 Å and 2 Si at 2.23 to 2.34 Å. A 4-fold site of Si is empty, 1.17 Å from the Si, 1.58 Å from the C and 1.60 Å from the Si.", "energy_eV": {"HSE06": -113.853}, "of_which_Kumagai_Oba_correction_eV": 0.967, "nearest_atoms": ["Si 0.93 0.66 -0.60", "C 0.52 -0.31 0.83", "Si -1.32 -0.53 0.28", "N 0.81 -0.18 -2.06", "N -0.07 2.03 -0.56", "Si -0.12 0.27 2.43", "Si 2.22 -1.07 0.96", "N -1.78 -0.50 2.12", "N 2.88 -0.27 -0.53", "Si -1.89 -2.56 -0.46", "Si -3.17 0.68 -0.47"], "next_state_found": {"method": "HSE06", "higher_by_eV": {"HSE06": 0.22}, "net_spin_μB": 0, "structure": "One C lies on a 3-fold site of N, with 4 Si at 1.81 to 2.13 Å. One Si lies between the sites, with 3 N at 1.70 to 2.02 Å and 1 C at 1.81 Å. One Si lies 0.68 Å from a 3-fold site of N, with 2 N at 2.00 to 2.59 Å, 1 C at 2.13 Å and 2 Si at 2.19 to 2.33 Å. A 4-fold site of Si is empty, 1.48 Å from the C, 1.18 Å from the Si and 1.47 Å from the Si."}}, {"method": "HSE06", "charge": 1, "stable_for_fermi_levels_eV": null, "net_spin_μB": 1, "structure": "One Si lies 0.66 Å from a 3-fold site of N, with 1 C at 1.88 Å, 4 Si at 2.21 to 2.86 Å and 2 N at 2.80 to 2.81 Å. One C lies 0.37 Å from a 3-fold site of N, with 4 Si at 1.86 to 1.88 Å. Those two atoms are 1.88 Å apart. Its largest moments, in μB, are 0.32 on Si and 0.18 on Si.", "energy_eV": {"HSE06": -112.959}, "of_which_Kumagai_Oba_correction_eV": 0.272}, {"method": "HSE06", "charge": 0, "stable_for_fermi_levels_eV": [0.86, 4.56], "net_spin_μB": 0, "structure": "One Si lies 0.60 Å from a 3-fold site of N, with 1 C at 1.92 Å and 3 Si at 2.18 Å. One C lies 0.38 Å from a 3-fold site of N, with 4 Si at 1.86 to 1.92 Å. Those two atoms are 1.92 Å apart.", "energy_eV": {"HSE06": -112.133}, "of_which_Kumagai_Oba_correction_eV": 0, "nearest_atoms": ["Si 0.00 0.00 -0.96", "C 0.00 0.00 0.96", "Si -0.21 -1.82 1.29", "Si 1.68 0.73 1.29", "Si -1.47 1.09 1.29", "Si -0.21 -2.09 -1.53", "Si 1.91 0.87 -1.53", "Si -1.71 1.22 -1.53"]}, {"method": "HSE06", "charge": -1, "stable_for_fermi_levels_eV": null, "net_spin_μB": 1, "structure": "One Si lies 0.68 Å from a 3-fold site of N, with 1 C at 1.96 Å and 4 Si at 2.11 to 2.73 Å. One C lies on a 3-fold site of N, with 4 Si at 1.82 to 1.96 Å. Those two atoms are 1.96 Å apart. Its largest moments, in μB, are 0.20 on Si and 0.18 on Si.", "energy_eV": {"HSE06": -106.641}, "of_which_Kumagai_Oba_correction_eV": 0.14}, {"method": "HSE06", "charge": -2, "stable_for_fermi_levels_eV": [4.56, 5.78], "net_spin_μB": 0, "structure": "One C lies on a 3-fold site of N, with 3 Si at 1.74 to 1.75 Å. One Si lies between the sites, with 3 Si at 2.13 to 2.18 Å. A 3-fold site of N is empty, 3.12 Å from the C and 1.08 Å from the Si. Those two atoms are 4.09 Å apart.", "energy_eV": {"HSE06": -103.016}, "of_which_Kumagai_Oba_correction_eV": 0.668, "nearest_atoms": ["C 2.19 0.23 0.96", "Si -1.63 -0.06 -0.47", "Si 2.42 -1.50 0.96", "Si 2.22 1.21 -0.48", "Si 2.22 1.19 2.42", "Si -0.58 -1.16 -2.02", "Si -0.53 -1.17 1.05", "Si -0.71 1.86 -0.49"], "next_state_found": {"method": "HSE06", "higher_by_eV": {"HSE06": 0.05}, "net_spin_μB": 0, "structure": "One Si lies between the sites, with 3 Si at 2.13 to 2.18 Å. One C lies on a 3-fold site of N, with 3 Si at 1.75 to 1.76 Å. A 3-fold site of N is empty, 1.13 Å from the Si and 4.18 Å from the C. Those two atoms are 3.26 Å apart."}}, {"method": "HSE06", "charge": -3, "stable_for_fermi_levels_eV": null, "net_spin_μB": 1, "structure": "One C lies on a 3-fold site of N, with 3 Si at 1.74 to 1.75 Å. One Si lies between the sites, with 4 Si at 2.18 to 2.45 Å and 2 N at 2.77 to 2.79 Å. A 3-fold site of N is empty, 3.13 Å from the C and 1.18 Å from the Si. Those two atoms are 4.21 Å apart. Its largest moments, in μB, are 0.24 on Si, 0.16 on Si and 0.15 on Si.", "energy_eV": {"HSE06": -96.948}, "of_which_Kumagai_Oba_correction_eV": 1.574}, {"method": "HSE06", "charge": -4, "stable_for_fermi_levels_eV": null, "net_spin_μB": 0, "structure": "One C lies on a 3-fold site of N, with 3 Si at 1.74 to 1.76 Å. One Si lies between the sites, with 3 Si at 2.18 to 2.20 Å. A 3-fold site of N is empty, 3.11 Å from the C and 1.08 Å from the Si. Those two atoms are 4.04 Å apart. Of the host's other atoms, these have drawn together: Si–Si from 3.05 to 2.43 Å and Si–Si from 3.05 to 2.44 Å.", "energy_eV": {"HSE06": -91.322}, "of_which_Kumagai_Oba_correction_eV": 2.899}, {"method": "HSE06", "charge": -5, "stable_for_fermi_levels_eV": null, "net_spin_μB": 1, "structure": "One C lies on a 3-fold site of N, with 4 Si at 1.81 to 2.11 Å. One Si lies between the sites, with 1 C at 2.11 Å, 7 Si at 2.44 to 3.01 Å and 4 N at 2.91 to 3.03 Å. A 3-fold site of N is empty, 3.95 Å from the C and 2.33 Å from the Si. Those two atoms are 2.11 Å apart. Of the host's other atoms, these have drawn together: Si–Si from 2.91 to 2.40 Å, Si–Si from 3.05 to 2.53 Å and Si–Si from 3.05 to 2.52 Å. Its largest moments, in μB, are 0.40 on Si and 0.10 on Si.", "energy_eV": {"HSE06": -84.775}, "of_which_Kumagai_Oba_correction_eV": 4.55}], "search": {"charges_tried": [-6, -5, -4, -3, -2, -1, 0, 1, 2, 3, 4, 5, 6], "r2SCAN_relaxations_in_the_small_cell": 880, "r2SCAN_relaxations_in_the_main_cell": 83, "HSE06_relaxations": 41}, "host_crystal": {"lattice": "relaxed in r²SCAN", "primitive_cell_Å": ["0.0000 0.0000 -2.9056", "3.8027 -6.5865 0.0000", "-7.6055 0.0000 0.0000"], "atoms_Å": ["Si -4.0126 -3.9121 -2.1792", "Si 0.2099 -2.6744 -0.7264", "Si 1.3817 -5.4311 -0.7264", "Si -5.1844 -1.1554 -2.1792", "Si -2.2112 -1.5190 -2.1792", "Si -1.5916 -5.0676 -0.7264", "N -3.8027 -2.1955 -2.1792", "N 0.0000 -4.3910 -0.7264", "N -2.4278 -4.6168 -2.1792", "N -1.3750 -1.9697 -0.7264", "N -4.8211 -4.4109 -0.7264", "N 1.0184 -2.1756 -2.1792", "N 1.4094 -6.3806 -2.1792", "N -5.2121 -0.2059 -0.7264"], "static_permittivity_in_r2SCAN_xx_yy_zz": [7.7, 7.7, 7.7], "supercells": {"small": {"atoms": 84, "nearest_image_Å": 9.6}, "main": {"atoms": 168, "nearest_image_Å": 13.2, "matrix": [[0, 2, 1], [0, 1, -1], [-4, -1, 0]], "k_point": [0.105, -0.188, -0.292]}, "large": {"atoms": 336, "nearest_image_Å": 16.3}}}, "notes_on_the_results": {"notes_with_values_in_HSE06_unless_they_name_another_method": ["C_N–Si_N(+4) has more of the host's atoms off their sites than at -2, so its further carriers may be held by the rearranged host as much as by the defect.", "C_N–Si_N(+4) has a charge correction of 3.5 eV, so its energy is less sure.", "C_N–Si_N(+4) fits a point charge poorly, so its correction may be off by 0.2 eV, by a rough estimate.", "C_N–Si_N(+2) has more of the host's atoms off their sites than at -2, so its further carriers may be held by the rearranged host as much as by the defect.", "As the cell gives it, Si_N would also take the charge -3 within 0.3 eV of the conduction band. That isn't counted, as those electrons may be the host's own, and so may those of any level as near to that band.", "Si_N(-5) has a state in which atoms of the host have left their sites to take the further electrons, which isn't counted. It would lie under the more positive charges for a Fermi level above 5.75 eV.", "Si_N(+3) has a state in which atoms of the host have joined or left their sites to take the further holes, which isn't counted. It would lie under the less positive charges for a Fermi level below 0.23 eV."]}, "run_times": ["search of many r²SCAN relaxations, four at a time, in the small cell, 17 runs (84 atoms): 503 to 1,803 s each on 16 vCPUs (AMD EPYC).", "r²SCAN relaxation, in the main cell, 84 runs: 40 to 175 s each on 8 vCPUs (AMD EPYC, Intel Xeon).", "HSE06 band edges, in the primitive cell (14 atoms): 13 s on 32 vCPUs (AMD EPYC).", "r²SCAN band edges, in the primitive cell, 2 runs (14 atoms): 4 to 16 s each on 32 vCPUs (AMD EPYC).", "HSE06 relaxation, in the main cell, 42 runs: 5 to 16 s each on one H100.", "r²SCAN relaxation, in the large cell: 35 s on 32 vCPUs (AMD EPYC).", "r²SCAN relaxation, in the large cell, 7 runs: 5 to 8 s each on one H100.", "PBE0 relaxation, in the main cell, 8 runs: 5 to 9 s each on one H100.", "PBE0 band edges, in the primitive cell (14 atoms): 11 s on 32 vCPUs (AMD EPYC)."]}